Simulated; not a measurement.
{"formula": "Y5ZrPt6", "space_group": "Immm", "property": "electric field gradients and quadrupole couplings", "method": {"name": "r²SCAN", "program": "dft", "known_error": "These runs use's own PAW data, which differ from the ground state's."}, "notes": ["The gradients are for atoms at rest. Vzz is the tensor's principal value of largest size. A coupling is the size of eQVzz/h, for the isotope's tabulated quadrupole moment Q (Stone, IAEA, INDC(NDS)-0833, 2021). A site's number counts its element's sites in the structure's order.", "Spin–orbit coupling is left out, which can move the gradients at and beside Pt. In our tests it moved some heavy elements' by next to nothing, and Bi's in Bi₂Se₃ by over half."], "caution": "Some of these results are doubtful; see the notes after them.", "values": {"sites": {"Y1": {"Vzz_1e21_V_per_m2": 3.64, "asymmetry": 0.94}, "Y2": {"Vzz_1e21_V_per_m2": -1.89, "asymmetry": 0.6}, "Y3": {"Vzz_1e21_V_per_m2": 0.99, "asymmetry": 0.13}, "Zr": {"Vzz_1e21_V_per_m2": -0.77, "asymmetry": 0.68, "isotope": "91Zr", "quadrupole_coupling_size_MHz": 3.26, "highest_NQR_line_MHz": 0.909}, "Pt1": {"Vzz_1e21_V_per_m2": 3.74, "asymmetry": 0.84, "Vzz_axis": "along c"}, "Pt2": {"Vzz_1e21_V_per_m2": -1.35, "asymmetry": 0.62, "Vzz_axis": "at 29° to its shortest bond (to Zr)"}}}, "structure": {"cell": {"a": 4.85, "b": 6.936, "c": 14.85}, "sites": [["Y", "2a", 0, 0, 0], ["Y", "4i", 0, 0, 0.3282], ["Y", "4j", 0.5, 0, 0.1642], ["Zr", "2d", 0.5, 0, 0.5], ["Pt", "4h", 0, 0.2227, 0.5], ["Pt", "8l", 0, 0.264, 0.1528]], "relaxed_in": "r²SCAN", "starting_structure": "a calculated one from the Alexandria database"}, "ground_state": {"method": "r²SCAN", "program": "dft", "energy_above_hull_meV_per_atom": 98, "magnetic_order": "none"}, "notes_on_the_results": {"notes": ["At Pt1, a coarser mesh of k-points changes the gradient by 8%.", "At Pt2, a coarser mesh of k-points changes the gradient by 24%.", "By Löwdin's projections in the DFT code, Pt1's d orbitals hold 9.02 electrons, and dxy + dx²−y² − (dxz + dyz)/2 − dz² is −0.02, with z along the axis of Vzz; Pt2's d orbitals hold 9.04 electrons, and dxy + dx²−y² − (dxz + dyz)/2 − dz² is +0.01, with z along the axis of Vzz. These counts move charge from anions to cations, so they compare only between sites with like neighbours, and to about 0.03 electron. A positive imbalance makes Vzz more positive, but uneven p orbitals, which aren't counted, often outweigh it.", "The gradient at Pt1 and Pt2 is what is left of large parts that cancel.", "At Y1, Y2, Y3 and Zr, a coarser mesh of k-points may change the gradient by up to a quarter, or by 0.04 × 10²¹ V/m² where it is small.", "We haven't compared a gradient at Pt1 and Pt2 with measurement, so the known error doesn't cover it.", "Where the asymmetry is near 1, Vzz's sign and axis say little."]}, "run_times": {"this_property": ["r²SCAN single point with electric field gradients (12 atoms, 960 k-points): 2.3 min on 4 vCPUs (Intel Xeon).", "r²SCAN single point with electric field gradients on a coarser k-mesh as a check (12 atoms, 360 k-points): 70 s on 4 vCPUs (Intel Xeon).", "r²SCAN single point (12 atoms, 360 k-points): 28 s on 16 vCPUs (Intel Xeon).", "Together these used 21 vCPU-minutes."]}}